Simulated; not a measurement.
{"formula": "PbC12N4H10Br2", "space_group": "P-1", "property": "self-trapping of a carrier as a small polaron", "of": {"carrier": "electron"}, "method": {"name": "r²SCAN+rVV10 supercell at one k-point, searched from several distortions in PBEsol, with the carrier's self-interaction avoided by taking its energy from an orbital of the distorted, neutral cell and its forces from a run with a twentieth of it", "program": "VASP 6.6.1, with our DFT code for the permittivities", "known_error": "In 34 cases in oxides and halides, of which only three were free holes, it agreed with measurement on whether a carrier traps itself."}, "notes": ["A starting distortion around a single atom was calculated for C, and for no other element.", "Only a few of the crystal's bonds and sites were distorted, so a trap elsewhere isn't ruled out.", "The values leave out spin–orbit coupling."], "caution": "The crystal's structure or ground state is in some doubt; see the notes after the results.", "structure": {"cell": {"a": 4.106, "b": 9.303, "c": 10.614, "alpha": 108.6, "beta": 94.8, "gamma": 91.84}, "sites": [["Pb", "1a", 0, 0, 0], ["C", "2i", 0.0389, 0.4074, 0.8062], ["C", "2i", 0.0929, 0.3061, 0.876], ["C", "2i", 0.1729, 0.6383, 0.3114], ["C", "2i", 0.2418, 0.5304, 0.3823], ["C", "2i", 0.2452, 0.8805, 0.2795], ["C", "2i", 0.3155, 0.7867, 0.3551], ["N", "2i", 0.0463, 0.8351, 0.1653], ["N", "2i", 0.4851, 0.5581, 0.4728], ["H", "2i", 0.088, 0.425, 0.3542], ["H", "2i", 0.1579, 0.5209, 0.8421], ["H", "2i", 0.2541, 0.3376, 0.9684], ["H", "2i", 0.3534, 0.9959, 0.3086], ["H", "2i", 0.4804, 0.8258, 0.446], ["Br", "2i", 0.4489, 0.7902, 0.8299]], "relaxed_in": "r²SCAN+rVV10", "starting_structure": "a measured one from the Crystallography Open Database"}, "values": {"trapping_energy_eV": 0.0}, "ground_state": {"method": "r²SCAN+rVV10", "program": "our DFT code", "energy_above_hull_meV_per_atom": 253, "magnetic_order": "none"}, "notes_on_the_results": {"notes": ["The supercell has 87 atoms, and its images lie 10.3 Å apart. In that cell, at one mean-value k-point, away from Γ, VASP relaxed three starting distortions with PBEsol, in which none bound the electron, and then the likeliest of them with r²SCAN+rVV10. In r²SCAN+rVV10, at that k-point, the undistorted cell's lowest empty orbital is 63% on C and 34% on N, counting only what lies within spheres about the atoms, which would miss much of it if it is s-like.", "No self-trapped electron was found. From the likeliest starting structure it spread too far to count as localised in both functionals, even when the forces that it exerts on the atoms were artificially increased. So the trapping energy is given as 0. A large polaron, wider than the cell, isn't ruled out.", "The remaining notes are on the crystal's structure and ground state.", "Spin–orbit coupling narrows the gap in r²SCAN+rVV10 little, if at all. In our tests on such compounds of Pb, Bi or Po, that gap was typically 20 to 30% narrower than HSE06's, which may itself be too wide."]}, "run_times": {"this_property": ["Our DFT code, r²SCAN single point, 2 runs (29 atoms): 8 s (30 k-points) and 11 s (120 k-points) on 16 vCPUs (AMD EPYC).", "Our DFT code, r²SCAN single point with band energies, 3 runs (29 atoms, 30 k-points): from 6 s (bands at 23 k-points) to 15 s (bands at 15 k-points) on 16 vCPUs, summing to 33 s.", "Our DFT code, r²SCAN DFPT Γ-point phonons, permittivity and Born charges with their ground state (29 atoms, 48 k-points, further k-points of its own for the field's response): 1.9 min on 16 vCPUs (Intel Xeon)."]}}